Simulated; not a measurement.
{"formula": "Sr2Cr2OSe2F2", "space_group": "I4/mmm", "property": "refractive index and optical absorption", "method": {"name": "r²SCAN by independent particles, moved to HSE06's gap, without excitons, local fields, phonons or spin–orbit coupling", "program": "dft"}, "notes": ["Optical spectrum by independent particles, in the DFT code with r²SCAN, without excitons, local fields, phonons or spin–orbit coupling. Every transition is moved up by 1.59 eV, which makes the least direct gap 1.74 eV, as in HSE06. That is also its band gap.", "HSE06 can hold up moments and open a false gap in a compound that is really a metal, as many with one d electron or a mixed valence are.", "The remaining notes are on the crystal's structure and ground state.", "r²SCAN can choose the wrong magnetic order, or give one to a crystal that really has none.", "r²SCAN puts the magnetic metals Cr, Fe and Co too low in energy beside many of their compounds, so this crystal's energy above the hull may be too high."], "caution": "Some of these results are doubtful; see the notes after them.", "structure": {"cell": {"a": 4.075, "c": 18.973}, "sites": [["Sr", "4e", 0, 0, 0.1755], ["Cr", "4c", 0, 0.5, 0], ["O", "2a", 0, 0, 0], ["Se", "4e", 0, 0, 0.4026], ["F", "4d", 0, 0.5, 0.25]], "relaxed_in": "r²SCAN", "starting_structure": "a guess, made by putting other elements into a known structure and scaling its cell"}, "values": {"refractive_index_at_589_nm": null, "onset_of_direct_absorption_at_1_per_μm_eV": null}, "ground_state": {"method": "r²SCAN", "program": "dft", "energy_above_hull_meV_per_atom": 56, "magnetic_order": "antiferromagnetic"}, "notes_on_the_results": {"notes": ["The unshifted direct gap is under 0.15 eV. The dipoles grow as one over that gap, and a shift doesn't shrink them, so the absorption near the edge can be far too high. So none of the figures in these notes is given as a value.", "The transition across r²SCAN's least direct gap, at Γ, is forbidden or nearly so: its Kane energy 2|p|²/m is under 0.01 eV. The first one at that point whose mean Kane energy is 1 eV or more lies 2.41 eV higher.", "Averaged over polarisations, absorption reaches 1 per μm (10⁴ cm⁻¹) at 3.15 eV, which is 1.41 eV above the band gap of 1.74 eV, and 10 per μm at 3.85 eV. At 589 nm (2.10 eV) it is 0.29 per μm. Direct absorption that is under 1 per μm, but can still matter in a thick piece, begins at the least direct gap of 1.74 eV.", "Some polarisation reaches 1 per μm at 2.95 eV, and at 3.32 eV all of them do, a spread of 0.37 eV. By axis, it is first reached at 3.32 eV across c and 2.95 eV along c.", "Up to 9 eV, the mean ε₂ has peaks of 3.9 at 4.3 eV, 4.1 at 5.0 eV, 6.1 at 6.9 eV and 5.7 at 8.6 eV.", "With the ions held, the mean permittivity is 4.78 in the static limit, for a long-wave index of 2.19 and a birefringence of 0.088. At 589 nm the mean refractive index is 2.29 (2.32 across c and 2.23 along c), with a birefringence of 0.088. That photon's energy lies above the direct gap, so the index there is the real part of a complex one, and can change fast with the wavelength. The mean index rises by 0.0728 from 656 to 486 nm, for an Abbe number of 17.7, which doesn't count, since the crystal absorbs at or near those wavelengths.", "Sunlight (AM1.5G) offers 21.4 mA/cm² above the band gap of 1.74 eV, of which a film 500 nm thick on a mirror, with no reflection at its front, absorbs 5.3. With only the radiative loss of a perfect absorber with that gap, the film's efficiency would be 6.9%.", "The shift exceeds the gap that it corrects, so the strength of the absorption near the edge is uncertain. In a magnet one shift for all transitions is crude, and those within an ion's own shell, which colour many such crystals, are missing.", "The remaining notes are on the crystal's structure and ground state.", "Without a U, the gap in r²SCAN of a compound with moments on an open d shell can be several times too narrow."], "on_the_method": {"known_error": "Our tests don't cover a spectrum that fails its checks."}}, "run_times": {"this_property": ["HSE06 single point with band energies (9 atoms, 75 k-points, bands at 6 k-points, spin-polarised): 42 s on 16 vCPUs (AMD EPYC).", "r²SCAN single point with independent-particle optics, 2 runs (9 atoms, 243 k-points, spin-polarised): 89 s (1 k-point for the optics, 32 empty bands) and 15 min (52 empty bands) on 4 vCPUs (AMD EPYC).", "Together these used 76 vCPU-minutes."]}}